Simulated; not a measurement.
{"formula": "Fr2OsO2F4", "space_group": "C2/m", "property": "relaxed structure and formation energy", "method": {"name": "r²SCAN", "program": "dft", "known_error": "On oxides and halides in our tests, it missed measured formation enthalpies by 0.07 eV per atom and volumes by 1% on average."}, "notes": ["A learned potential took the relaxation's first steps, and DFT finished it. No distortion of lower symmetry was looked for, except any that an order of spins or orbitals brings, so the crystal may be unstable against one.", "The values with spin–orbit coupling rest on a further run, with no atom moved. All the others leave it out.", "The hull is built from a list of measured and predicted phases of these elements, in the same method. Most of those were relaxed by a learned potential and then loosely by DFT, which in a few left the potential's cell as it was.", "Our list of phases has no other structure of this formula, so none was compared.", "Nearly all the compounds of Fr from which the hull is built are copies of like elements' compounds, so a missing competing phase is likelier than usual.", "Francium has no stable isotope, so this crystal is radioactive.", "The gap in r²SCAN is typically 20 to 30% too narrow, by our tests."], "values": {"formation_energy_eV_per_atom": -2.216, "energy_above_hull_meV_per_atom": 0, "band_gap_eV": 1.63, "gap_is_direct": true, "least_direct_gap_eV": 1.63, "density_g_per_cm3": 6.87, "volume_Å3_per_atom": 19.97, "magnetic_order": "none", "formation_energy_with_spin_orbit_eV_per_atom": -2.223, "band_gap_with_spin_orbit_eV": 1.61, "least_direct_gap_with_spin_orbit_eV": 1.61, "dimensions_of_bonding": 3, "is_polar": false, "nearest_neighbours_Å": {"Os–O": 1.74, "Os–F": 1.99, "Fr–F": 3.21}, "neighbours": {"Fr": "8 F at 3.21 to 3.26 Å and 4 O (2 at 3.30, 1 at 3.37 and 1 at 3.46 Å) [distorted FrF₈O₄ anticuboctahedron]", "Os": "2 O at 1.74 Å (180° apart) and 4 F at 1.99 Å [OsO₂F₄ octahedron, uneven bonds, angles 86 to 94°]", "O": "1 Os at 1.74 Å and 4 Fr (2 at 3.30, 1 at 3.37 and 1 at 3.46 Å)", "F": "1 Os at 1.99 Å and 4 Fr at 3.21 to 3.26 Å"}, "shortest_distances_of_other_pairs_Å": {"Fr–Os": 3.97}, "lowest_mixture_of_other_formulas": [{"formula": "FrOsF6", "space_group": "R-3", "share_of_atoms": 0.381, "formation_energy_eV_per_atom": -2.41, "structure_is_by_analogy": true}, {"formula": "FrF", "space_group": "Fm-3m", "share_of_atoms": 0.318, "formation_energy_eV_per_atom": -2.761, "structure_is_by_analogy": true}, {"formula": "OsO4", "space_group": "C2/c", "share_of_atoms": 0.159, "formation_energy_eV_per_atom": -1.023, "structure_is_from": "the Materials Project"}, {"formula": "FrOs2O6", "space_group": "Fd-3m", "share_of_atoms": 0.143, "formation_energy_eV_per_atom": -1.343, "structure_is_by_analogy": true}], "energy_above_that_mixture_meV_per_atom": -67}, "structure": {"cell": {"a": 10.926, "b": 6.477, "c": 5.08, "beta": 90.34}, "sites": [["Fr", "4i", 0.335, 0, 0.7012], ["Os", "2a", 0, 0, 0], ["O", "4i", 0.1263, 0, 0.2095], ["F", "8j", 0.0771, 0.2249, 0.7936]], "relaxed_in": "r²SCAN", "before_relaxation": {"source": "a guess, made by putting other elements into another crystal's structure, with its cell estimated from like compounds, by learned potentials and a fit to DFT's volumes", "space_group": "C2/m", "cell": {"a": 10.798, "b": 6.451, "c": 5.119, "beta": 90.93}, "sites": [["Fr", "4i", 0.3368, 0, 0.697], ["Os", "2a", 0, 0, 0], ["O", "4i", 0.1272, 0, 0.2193], ["F", "8j", 0.0819, 0.2292, 0.795]]}}, "notes_on_the_results": {"notes": ["The formation energy is relative to bcc Fr (a calculated form, as the solid has never been made), hcp Os, O₂ molecules and F₂ molecules.", "The relaxed crystal is itself among the listed phases, one built by analogy with a form of Cs₂OsO₂F₄.", "No moments survive from a start with parallel spins.", "The band gap is direct, at the zone-boundary point k = (0.5, 0.5, −0.5). The valence bands are as high at a point near k = (0.05, 0.4, −0.45), to within 0.01 eV. Here k is in the reciprocal axes of the conventional cell."]}, "run_times": {"relaxation_and_ground_state": ["The learned potential PET-MAD, first guess at the structure, which DFT may not use (9 atoms): 14 s on 4 vCPUs (AMD EPYC).", "r²SCAN single point, 3 runs (9 atoms): from 5 s (32 k-points) to 33 s (50 k-points, spin-polarised) on 4 vCPUs, summing to 56 s.", "r²SCAN relaxation (9 atoms, 50 k-points, 7 steps): 26 s on 4 vCPUs (AMD EPYC).", "r²SCAN single point with band energies, 3 runs (9 atoms, 50 k-points): from 8 s (bands at 38 k-points) to 12 s (bands at 104 k-points) on 4 vCPUs, summing to 29 s.", "r²SCAN+SOC single point with band energies (9 atoms, 32 k-points, bands at 13 k-points): 11 s on 16 vCPUs (AMD EPYC).", "Together these used 11 vCPU-minutes."]}}